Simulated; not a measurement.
{"formula": "CaSbO2Br", "space_group": "P2_1/m", "property": "Bader charges", "method": {"name": "r²SCAN, with Bader's analysis of the density", "program": "our DFT code", "known_error": "In our tests on over 100 crystals, our DFT code's and VASP's mean charges of an element differed by 0.01 e in the median, and by about 0.3 e at most, in perchlorates, where our DFT code's match a calculation with all the electrons."}, "notes": ["Sites are numbered by element in the order of the structure's list, and are given only where an element's atoms differ by 0.05 e or more.", "A Bader charge is not an oxidation state: in a salt it's usually smaller, and in an alloy it also counts how the atoms share the space.", "Our own script averages the atoms' charges, and gives any maximum of the density on a bond between two like atoms of a non-metal or metalloid to those atoms.", "The values leave out spin–orbit coupling.", "The remaining notes are on the crystal's structure and ground state.", "The gap in r²SCAN is typically 20 to 30% too narrow, by our tests."], "structure": {"cell": {"a": 6.775, "b": 4.053, "c": 7.637, "beta": 104.5}, "sites": [["Ca", "2e", 0.1733, 0.25, 0.4249], ["Sb", "2e", 0.1553, 0.25, 0.9077], ["O", "2e", 0.9698, 0.25, 0.0895], ["O", "2e", 0.9902, 0.25, 0.6554], ["Br", "2e", 0.5645, 0.25, 0.3152]], "relaxed_in": "r²SCAN", "starting_structure": "a calculated one, made by putting other elements into a structure from the Materials Project or the Crystallography Open Database and relaxing it with the learned potential PET-OMat"}, "values": {"mean_charges_e": {"Ca": 1.6, "Sb": 1.91, "O": -1.36, "Br": -0.79}, "charges_of_unlike_sites_e": {"O1": -1.33, "O2": -1.39}, "mean_basin_volumes_Å3": {"Ca": 12.8, "Sb": 21.6, "O": 15.0, "Br": 37.1}}, "ground_state": {"method": "r²SCAN", "program": "our DFT code", "energy_above_hull_meV_per_atom": 0, "magnetic_order": "none"}, "run_times": {"this_property": ["Our DFT code, r²SCAN single point with Bader charges (10 atoms, 180 k-points): 20 s on 4 vCPUs (Intel Xeon)."]}}